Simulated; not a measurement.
{"formula": "Ge", "space_group": "Fd-3m", "property": "the thermal expansion, the Grüneisen parameter, and the volume and bulk modulus when warm", "method": {"name": "quasi-harmonic phonons, starting from the crystal as relaxed in r²SCAN", "program": "The DFT code; the learned potential PET-OMAD; the learned potential PET-MAD; the learned potential PET-OMat", "settings": {"functional": "PBEsol", "axes": false}, "run_in": "PBEsol", "by_quantity": ["bulk modulus: PBEsol, Reuss's bound at 300 K, on the crystal relaxed again in that", "Grüneisen parameter, linear thermal expansion: PBEsol, quasi-harmonic to first order, at 300 K, on the crystal relaxed again in that", "heat capacity: PBEsol, quasi-harmonic to first order, at constant pressure, with the electrons' part, if any, at 300 K, on the crystal relaxed again in that", "mean linear thermal expansion: PBEsol, quasi-harmonic to first order, on the crystal relaxed again in that"], "in_general": "Phonons at a few wavevectors are calculated with the crystal pulled and pushed, after relaxing it in the chosen functional. Grüneisen's relation gives the expansion, at the volume of 0 K. Further anharmonicity and magnetic disorder are left out. For 50 simple crystals at 300 K, PBEsol and r²SCAN were typically 5–10% off measurement, and one time in ten a quarter off (Adachi, 2009; Corruccini and Gniewek, 1961; others). The DFT code gives the forces and stresses. Our own scripts take the compliance and the phonons by finite differences, and sum over the modes. Learned potentials, on structures that they relaxed, usually guide the choice of wavevectors and swelling.", "caveats": ["Learned potentials only chose its wavevectors and screened its stability.", "This first-order formula was chosen here over the full quasi-harmonic one because it matched measured expansions better, and this crystal may have been among those compared."]}, "structure": {"origin_choice": 2, "cell": {"a": 5.673}, "sites": [["Ge", "8a", 0.125, 0.125, 0.125]], "relaxed_in": "r²SCAN", "starting_structure": "a measured one from the Crystallography Open Database"}, "values": {"mean_linear_thermal_expansion_at_300_K_by_PBEsol_in_10⁻⁶/K": 6.6, "mean_linear_thermal_expansion_from_300_to_1000_K_by_PBEsol_in_10⁻⁶/K": 7.2, "mean_Grüneisen_parameter_at_300_K_by_PBEsol": 0.78, "thermal_pressure_coefficient_at_300_K_by_PBEsol_in_MPa/K": 1.31, "Reuss_bulk_modulus_at_300_K_by_PBEsol_in_GPa": "65.1 (and 67.2 at 0 K without vibrations)", "heat_capacity_at_constant_pressure_at_300_K_by_PBEsol_in_J/(K·mol_of_atoms)": 23.3, "volume_at_300_K_with_vibrations_by_PBEsol_in_Å³_per_atom": "23.03 (and 22.86 without them)", "mean_linear_thermal_expansion_at_300_K_in_the_full_quasi-harmonic_approximation_by_PBEsol_in_10⁻⁶/K": 6.8, "share_of_the_positive_part_of_the_expansion_at_300_K_that_modes_with_a_negative_Grüneisen_parameter_cancel_by_PBEsol_in_%": 12}, "notes_on_the_results": {"notes": ["Thermal expansion, quasi-harmonic to first order, in the DFT code with PBEsol, after relaxing the crystal again in that method, to 22.86 Å³ per atom. There it has lost its gap, so these are the phonons of another electronic state. The phonons are frozen waves at 6 special wavevectors, in supercells of up to 12 atoms, with the crystal pulled and pushed by up to 0.8%. The wavevectors were chosen by the learned potentials PET-OMAD and PET-MAD, which give 5.8 and 7.9 × 10⁻⁶/K for the mean coefficient, on structures that the potentials relaxed and DFT didn't. In our tests such a set typically missed a denser one's mean coefficient by 1%, and one time in ten by 4%.", "At 300 K the mean linear coefficient is 6.6 × 10⁻⁶/K. The mean coefficient is 2.8 at 100 K, 5.7 at 200 K, 7.0 at 400 K, 7.2 at 500 K, 7.3 at 700 K, 7.5 at 1000 K and 7.6 at 1300 K, and averages 7.2 from 300 to 1000 K. The modes and the stiffness are kept as at 0 K, so a real crystal's coefficient usually rises further when hot.", "At 300 K the coefficient is the mean Grüneisen parameter, 0.78, times the heat capacity, 1.68 J/(K cm³), over three times the bulk modulus, 66.1 GPa by Reuss's bound, all at the volume that zero-point motion gives at 0 K. The first two multiply to the thermal pressure coefficient, by which the pressure rises at fixed volume: 1.31 MPa/K. The full quasi-harmonic approximation, which lets the crystal soften as it swells and here, as a simplification, takes each frequency as a straight line in the strain, gives 6.8 × 10⁻⁶/K, which is no surer.", "The lowest third of the modes, at 78 cm⁻¹ on average, have a Grüneisen parameter of −0.17, and add −0.5 × 10⁻⁶/K to the mean coefficient. For the middle third (201 cm⁻¹) those are 1.21 and 3.4, and for the highest (269 cm⁻¹) 1.39 and 3.7. In our test, a finer set of wavevectors typically moved such a parameter by under 0.1, but by up to 0.4, and a frequency by up to 6%. The electrons add 0.1 × 10⁻⁶/K to the mean coefficient. Modes with a negative Grüneisen parameter cancel 12% of what the rest adds.", "Zero-point motion changes the static crystal's volume by +0.40%, and warming to 300 K by a further +0.34%, which makes 23.03 Å³ per atom. That takes the bulk modulus from the static crystal's 67.2 GPa to 65.1. The heat capacity at 300 K is 23.2 J/(K·mol of atoms) at constant volume, and 23.3 at constant pressure.", "The calculated modes' frequencies follow, in cm⁻¹ at the volume of 0 K, with each one's Grüneisen parameter under an even pressure in brackets. At q = (1/6, 1/6, 1/6), which stands for 7.4% of the zone: 2 × 40 (0.07), 87 (1.33), 278 (1.23), 2 × 278 (1.25). At L, which stands for 3.7% of the zone: 2 × 57 (−1.33), 209 (0.74), 229 (1.72), 2 × 273 (1.36). At q = (1/2, 1/6, 1/6), which stands for 22.2% of the zone: 65 (−0.40), 79 (0.36), 137 (1.17), 257 (1.31), 267 (1.37), 273 (1.25). At q = (1/2, 1/2, 1/6), which stands for 22.2% of the zone: 68 (−0.45), 90 (0.26), 168 (1.04), 233 (1.43), 267 (1.35), 273 (1.40). At q = (5/6, 1/6, 1/6), which stands for 22.2% of the zone: 73 (−1.19), 94 (−0.13), 190 (1.20), 233 (1.26), 260 (1.51), 266 (1.47). At q = (5/6, 1/2, 1/6), which stands for 22.2% of the zone: 89 (−0.11), 105 (0.16), 181 (1.08), 212 (1.44), 263 (1.46), 266 (1.51). Here q is in the reciprocal axes of the conventional cell.", "In DFT the crystal is stable at the wavevectors that were calculated, near the volume that zero-point motion gives it, and hasn't been tested elsewhere. The electrons are smeared by 0.25 eV, which can hide an instability that comes from states near the Fermi level. The crystal is stable throughout the zone in the learned potentials PET-OMAD, PET-MAD and PET-OMat, on structures that the potentials relaxed and DFT didn't. Left out are defects, melting and other changes of phase, and any anharmonicity beyond the modes' shift with strain."], "on_the_method": {"caveats": ["The wavevectors were chosen by the learned potentials PET-OMAD and PET-MAD, which give 5.8 and 7.9 × 10⁻⁶/K for the mean coefficient, on structures that the potentials relaxed and DFT didn't. In our tests such a set typically missed a denser one's mean coefficient by 1%, and one time in ten by 4%.", "For the middle third (201 cm⁻¹) those are 1.21 and 3.4, and for the highest (269 cm⁻¹) 1.39 and 3.7. In our test, a finer set of wavevectors typically moved such a parameter by under 0.1, but by up to 0.4, and a frequency by up to 6%."]}}, "run_times": {"this_calculation": ["PBEsol single point, 27 runs: from 1 s (2 atoms, 6×6×6 k-mesh) to 48 s (12 atoms, 5×5×5 k-mesh) on 4 vCPUs, summing to 9.5 min.", "PBEsol relaxation, 2 runs (2 atoms, 3 steps): 3 s (2,000 k-points) and 6 s (17×17×17 k-mesh) on 4 vCPUs (Intel Xeon).", "The learned potential PET-OMAD, relaxation, and quasi-harmonic phonons in supercells (2-atom unit cell): 17 s on 4 vCPUs (AMD EPYC).", "The learned potential PET-MAD, relaxation, and quasi-harmonic phonons in supercells (2-atom unit cell): 22 s on 4 vCPUs (AMD EPYC).", "The learned potential PET-OMat, relaxation, and quasi-harmonic phonons in supercells (2-atom unit cell): 15 s on 4 vCPUs (AMD EPYC).", "Together these used 42 vCPU-minutes."]}}